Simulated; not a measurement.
{"step": "Ni(tmeda)Cl2* → Ni(CH3N(CH3)CH2CHN(CH3)CH3)Cl2* + H*", "abbreviations": {"tmeda": "tetramethylethylenediamine, C6H16N2"}, "face": "NiSi(010)", "about": "Part of a network of reactions for the thermal atomic layer deposition of NiSi on itself. The slab was cut from the crystal at rev-vdW-DF2's lattice (a = 5.156, b = 3.364, c = 5.600 Å), and is 6.7 Å thick, with its lowest 40% of atoms held and Ni and Si outermost. In rev-vdW-DF2 its surface energy is 16% above that of the lowest face that was tried, (111), at chemical potentials midway between those of the film's equilibria with its two neighbouring solids. In rev-vdW-DF2's tests of this slab with Cl, CO and an adatom, a finer k-mesh than the energies' moved an energy of adsorption by up to 0.01 eV (0.9%), a wider cell (where the site was the same) by 0.05 eV (3.9%), and more held layers by 0.03 eV (2.3%), where the percentages are of those energies' mean size. Large adsorbates in the wide cell also shift the top atoms sideways, by up to 0.5 Å, which those tests don't cover. ", "method": "Plane-wave PAW DFT in our DFT code. rev-vdW-DF2 made the structures and vibrations, from starts that learned potentials proposed, and r²SCAN+rVV10, optB88-vdW and RPBE are single points on those structures. optB88-vdW is close kin to rev-vdW-DF2, so their agreement shows little, and RPBE has no dispersion, so it binds large fragments too weakly. A star marks what is adsorbed. Each fragment is alone in its cell on a clean face, where a film that grows is crowded and rough. Energies are electronic, with no zero-point energy unless they say so. The slab is Ni60Si60, with its lowest 48 atoms held, in a cell of 1.73 nm² by 27.5 Å, with a dipole correction. Its k-mesh is 2×2 shifted for structures and 3×3 shifted for energies, which are extrapolated from a Gaussian smearing of 0.2 eV. Each energy had a search for lower electronic states. rev-vdW-DF2's also tested for a magnet, and the other methods have spin only where it found one. Wavenumbers are with the slab held still, so by the reduced mass the stretch of a bond to one of its atoms is too low, by up to about half where that atom is much the lighter. Reactants and products are each at their lowest found, and apart, from runs that aren't among those timed here. For a metal complex that any cycle doses, a whole silane, H2, O2, O3 and N2O, that is only among the forms in which it lands from the gas. Free molecules and solids were relaxed in rev-vdW-DF2 too, in cells and meshes of their own, and each method has one cutoff for them and the slab. Atoms count as bonded within 1.22 times the sum of their covalent radii plus 0.1 Å, and hollows of different stacking aren't told apart.", "search": "The learned potential PET-MAD began 36 scans and 80 guesses with the bonds half made, and refined the lowest. Another learned potential climbed from 32 copies of the lowest tops. DFT tried 3 of the lowest paths, and a lower one may exist. Moves between sites and conformers are taken to be faster than the step. One calculator jumped between all these structures, which is the likely cause of any warning on its trajectory's energy.", "known_errors": ["Against 15 barriers of small molecules on Ru, Rh, Ir and NiAl, derived from measurements (three are those of functionals that match molecular beams, one of them RPBE), the mean absolute error was 0.41 eV (46% of the mean size) in rev-vdW-DF2, 0.50 (55%) in r²SCAN+rVV10, 0.35 (39%) in optB88-vdW and 0.16 (18%) in RPBE. On average rev-vdW-DF2 put the 7 from the gas 0.56 eV (77%) too low, the 5 splittings on the surface 0.29 eV (31%) too low and the 3 recombinations 0.28 eV (22%) too high. In rev-vdW-DF2, 29 differences between them of over 0.2 eV (0.87 on average) were 58% off, and 86% had the right sign. So rev-vdW-DF2 missed our pass mark (0.2 eV and 25%, with differences under 50% off and 85% right in sign). RPBE met it. Trends between faces are barely tested. No measured case had a halogen, a precursor or a large ligand, or was on Mo or a silicide.", "In all 26 whole reactions that were checked against tabulated enthalpies (of metal halides, carbonyls and RuO₄), all four methods put the way from the gaseous precursor to the film too far uphill, by a mean 1.6 to 1.9 eV a molecule (47% to 57% of the mean size). Their spread doesn't show this error, and how it's shared among the steps is unknown.", "A random 162 steps were searched again on PET-MAD alone, about three times as hard and from another seed. In rev-vdW-DF2 its top was over 0.1 eV lower (about 14% of a typical barrier) in 24, and that much higher in 11. Only 10 of the lower ones were converged saddles that lead to the products, and those were at most 0.5 eV lower.", "As a test of the program alone, VASP made r²SCAN+rVV10 single points on the same structures for 1099 steps of smaller fragments without spin. Its barriers differed from our DFT code's by a mean 0.004 eV (0.6% of their mean size), and by at most 0.03."], "outcome": "On the lowest proposed path DFT couldn't converge this step's saddle, so the barrier is only an estimate, which may be too high or too low. The top is no stationary point: DFT relaxed it with its reacting coordinates held where PET-MAD's path was highest, and with springs on any other bond within the adsorbate that was about to part. Its distances from the slab were held too, as a first relaxation slid away from that point or was otherwise unsound. ", "reaction_energy_eV": {"rev-vdW-DF2": -0.13, "r²SCAN+rVV10": -0.44, "optB88-vdW": -0.03, "RPBE": 0.53, "range": "0.97 eV, 343% of their mean size (0.41 eV without RPBE)", "signs": "differ, but only by RPBE's"}, "in_rev-vdW-DF2": {"apart": {"Ni(tmeda)Cl2*": "Ni to 2 Si; Cl to 1 Ni (×2)", "Ni(CH3N(CH3)CH2CHN(CH3)CH3)Cl2*": "Ni to 2 Ni and 1 Si; C to 1 Si; N to 1 Si; Cl to 1 Si (×2)", "H*": "H to 1 Si"}, "at_the_top": {"bonds_to_the_slab_Å": {"Ni1–Si(s)": [2.28], "Cl26–Ni(s)": [2.36], "Cl27–Ni(s)": [2.38]}, "own_bonds_Å": {"Ni1–N6": 2.18, "C2–N6": 1.48, "N6–C7": 1.48, "N6–C11": 1.49, "C11–C14": 1.53, "C14–N17": 1.46, "N17–C18": 1.45, "N17–C22": 1.46, "Ni1–Cl26": 2.21, "Ni1–Cl27": 2.18}, "bader_charge_e": -0.63, "bader_charges_e": {"Ni1": 0.36, "C2": 0.3, "N6": -0.93, "C7": 0.31, "C11": 0.29, "C14": 0.31, "N17": -0.98, "C18": 0.32, "C22": 0.31, "Cl26": -0.54, "Cl27": -0.53}, "work_function_eV": {"clean": 5.02, "with_it": 3.92}, "d_band_centre_of_the_bonded_atoms_when_clean_eV": -1.77, "largest_move_of_a_slab_atom_Å": 0.5}}, "notes": ["Whatever has over nine atoms other than H is in a wider cell than the rest. Each energy is taken against its own cell's clean slab.", "Past the top further bonds part, to give Ni(CH3N(CH3)CH2CHN(CH3)CH3)Cl* + Cl* + H*, so the path doesn't end at the equation's products, and any backward rate follows only from detailed balance."], "doubts": ["Some of these results are doubtful; see the notes after them."], "notes_on_the_results": {"doubts": ["The top moves distant atoms of the slab by up to 0.44 Å, so its energy may include a change of the face itself.", "Each method takes the free molecule at its own lowest spin, with 0 unpaired electrons in rev-vdW-DF2, but 2 in r²SCAN+rVV10 and 2 in RPBE. On the surface they all began from rev-vdW-DF2's spin, so one that favours another may bind it too weakly, by up to several tenths of an eV.", "On PET-MAD the molecule broke as it landed in 37 of 112 tries, so it probably also has a faster way to split than this one."]}, "run_times": ["a search for a fragment's poses with the learned potential PET-MAD (147 atoms): 2,818 s on 16 vCPUs (AMD EPYC).", "a search for a step's saddles with the learned potential PET-MAD (147 atoms): 7,791 s on 16 vCPUs (AMD EPYC).", "rev-vdW-DF2 search for a saddle and its ends in our DFT code, with the learned potential PET-MAD choosing the steps, 3 runs (147 atoms): 2,023 to 7,726 s each on 16 vCPUs (AMD EPYC, Intel Xeon).", "rev-vdW-DF2 relaxation of a slab in our DFT code (120 atoms): 128 s on 16 vCPUs (Intel Xeon).", "rev-vdW-DF2 single point on a slab in our DFT code, with a search for lower electronic states, 3 runs (120 to 147 atoms): 47 to 2,034 s each on 16 vCPUs (AMD EPYC, Intel Xeon).", "r²SCAN+rVV10 single point on a slab in our DFT code, with a search for lower electronic states, 2 runs (120 to 147 atoms): 1,125 to 1,216 s each on 16 vCPUs (Intel Xeon).", "optB88-vdW single point on a slab in our DFT code, with a search for lower electronic states, 2 runs (120 to 147 atoms): 124 to 192 s each on 16 vCPUs (AMD EPYC, Intel Xeon).", "RPBE single point on a slab in our DFT code, with a search for lower electronic states, 2 runs (120 to 147 atoms): 61 to 85 s each on 16 vCPUs (AMD EPYC).", "searches for saddles and their ends with a learned potential, and not DFT (147 atoms): 35 s on one shared H100.", "rev-vdW-DF2 relaxation of a held top in our DFT code, with the learned potential PET-MAD choosing the steps (147 atoms): 166 s on 16 vCPUs (AMD EPYC).", "rev-vdW-DF2 force constants of an adsorbate by finite differences in our DFT code, 5 runs (147 atoms): 938 to 2,216 s each on 16 vCPUs (AMD EPYC, Intel Xeon)."]}